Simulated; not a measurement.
{"reaction": "[In(CH₃N₅)(OH)(H₂O)₄]²⁺ + CH₂N₅⁻ ⇌ [In(CH₂N₅)(CH₃N₅)(OH)(H₂O)₃]⁺ + H₂O", "what": "Binding of CH₂N₅⁻, to give In(III) with 2 × 5-aminotetrazolate, at a net charge of +1", "ligand": {"name": "5-aminotetrazolate", "as_a_neutral_molecule": "CH₃N₅", "SMILES_without_its_movable_protons,_and_with_its_donors_numbered": "Nc1[n-:1][n:2][n:3][n:4]1"}, "about": "An equilibrium in water at 25 °C and infinite dilution, of the sort that decides what wet etches, cleans and polishes dissolve and keep in solution. A complex here has one central atom, and is given in its lowest form found, with whatever number of bound waters that has. Ions and ligands are crossed to fill series, so many of these species would really precipitate, polymerise or react further, or form too slowly to be seen, and none of that is considered.", "series": ["Binding of CH₂N₅⁻, to give M(III) with 2 × 5-aminotetrazolate, at a net charge of +1", "Binding of L, with a charge of −1, to give In(III) with 2 × L, at a net charge of +1", "Binding of CH₂N₅⁻, to give In(III) with n × 5-aminotetrazolate, at a net charge of +3 − n"], "method": {"solvent": "There are two models of the water, both inside a continuum. The fuller one gives each solute 12 explicit outer waters, beyond any that are bound to its centre. The other has no outer waters. The continuum has no hydrogen bonds, and hydrates small or highly charged ions too weakly, so without outer waters a reaction that neutralises charge is often too favourable by many powers of ten.", "structures": "The learned potential OrbMol-v2, with a cheap continuum and corrections from DFT, searched the number of bound waters, the donors, the protons' places, the shape and the conformation. The lowest forms were then relaxed in B3LYP-D4 by PySCF, in C-PCM water with SMD's radii, with def2-SVP on H to F, def2-TZVP on heavier atoms (less the main groups' f functions), and diffuse functions on N, chalcogens and halogens. They were ranked by their free energy in ωB97M-V, the main method, less 8 kJ/mol for each bound water, which is our estimate of its gain from outer waters. The lowest was given outer waters, as were any close second and any likely form with one or two more bound waters, which may last only among outer ones. The lowest of those was then taken, by that method and the potential's vibrations, or by DFT's own where those were in doubt. It's used in every method. The model with no outer waters uses the form from which that cluster was begun, which needn't be its own lowest. Except under its clusters, a species is described below as it is with no outer waters.", "outer_waters": "The learned potential searched about 250 arrangements of the outer waters on that form, and B3LYP-D4 relaxed the whole of the likeliest cluster in which the solute keeps its protons and ligands. Its vibrations are from one-sided differences of DFT's forces, less the potential's estimate of their anharmonic error. A solute X has the chemical potential of X(H₂O)₁₂, less that of (H₂O)₁₂ at a twelfth of the liquid's concentration. One minimum so stands for the liquid's many arrangements. Bound waters may come off as it relaxes, which leaves more than 12 outer ones, and those further ones are subtracted at water's own chemical potential. The solute's conformation isn't searched again among the waters, so it may keep an inner hydrogen bond that they would really open. A free ligand, or an ion with only water's ligands, usually has the mean of two or three independent searches. Any CCSD(T) value with outer waters is ωB97M-V's, plus what CCSD(T) changes in the reaction without them, in which each proton is for this counted as H₃O⁺ less H₂O. There is none if a species has another form among the waters.", "free_energies": "All methods share the terms for nuclear motion: a rigid rotor with B3LYP-D4's unscaled harmonic vibrations, from differences of its forces, with Grimme's free-rotor entropy for modes under about 100 cm⁻¹. Small imaginary wavenumbers, which waters' nearly free turns often give, count as real. The terms include the spin's multiplicity and the symmetry number, which for a complex and its clusters is that of its donors on the nearest ideal polyhedron, halved if it's chiral and its ligand isn't. A linear complex has the whole molecule's, if that is larger. Other forms, conformers and orbital degeneracy aren't counted. Solutes are at 1 mol/L, and water is the pure liquid.", "energies": "Final energies are single points by PySCF, in the def2-TZVPD basis with density fitting, in SMD's continuum of water at 25 °C, with SMD18's radii for Br and I and at least 2 Å for each metal. Elements past Kr have def2's scalar-relativistic core potentials, and there is no other relativity, no spin–orbit coupling and no counterpoise correction. The second continuum is C-PCM, with 1.2 times the van der Waals radii (1.32 Å for H, and at least 2.4 Å for metals) and no surface tensions. The values in a vacuum are on the same structures. There most ions with two or more negative charges don't bind their last electrons, which only the basis holds in.", "water": "With outer waters, a water molecule's chemical potential is the step from (H₂O)₁₂ to (H₂O)₁₃, by the means of about 16 searches of each. Without them, it's that of one molecule in the continuum, at 55.34 mol/L.", "properties": "Charges, spins and Wiberg's bond orders are of ωB97M-V's orbitals in SMD, in intrinsic atomic orbitals that are built on the free atoms' Hartree–Fock orbitals. The frontier levels are that calculation's too, where the lowest empty one is often a diffuse state, and the dipole is about the centre of mass.", "tests": "Of 464 species that were searched again with twice the starts, 13 came out over 14 kJ/mol lower with outer waters, which is 2.5 powers of ten in a constant, and 13 as much higher. The largest fall was 25 kJ/mol. Of 925 searches of outer waters on ions that had several, 1 ended over 25 kJ/mol above their middle one, or the lower of two. Such a stray is left out, but wouldn't be noticed in a complex with a ligand, which nearly always has only one. In 189 reactions with no outer waters, ωB97M-V/def2-QZVPPD was 2.9 kJ/mol from the main method on average (4.2% of their free energies' mean size). In 189 reactions with no outer waters, ωB97M-V by Psi4 was 0.9 kJ/mol from the main method on average (1.3% of their free energies' mean size).", "runs": "The runs below include those on rival forms, whose warnings needn't apply to the forms that are used."}, "free_energy's_parts_kJ_per_mol": {"ωB97M-V energy in a vacuum": -844.1, "ωB97M-V SMD solvation": 770.1, "B3LYP-D4 nuclear motion, with spin and symmetry": 35.4, "total with no outer waters": -38.5, "ωB97M-V change to the model with outer waters": 16.2, "total with 12 outer waters": -22.4}, "species": [{"species": "[In(CH₃N₅)(OH)(H₂O)₄]²⁺", "spin": "singlet", "coordination_number": 6, "shape": "octahedral", "opposite_each_other": ["H₂O and H₂O", "H₂O and OH", "H₂O and ring N (like atom 1) of CH₃N₅"], "bonds_to_the_centre": [{"donor": "ring N (like atom 1) of CH₃N₅", "B3LYP-D4_lengths_Å": [2.227], "ωB97M-V_bond_orders": [0.38]}, {"donor": "OH", "B3LYP-D4_lengths_Å": [2.064], "ωB97M-V_bond_orders": [0.56]}, {"donor": "H₂O", "B3LYP-D4_lengths_Å": [2.244, 2.248, 2.251, 2.251], "ωB97M-V_bond_orders": [0.29, 0.29, 0.28, 0.28]}], "ωB97M-V_charges_e": {"In": 1.64, "CH₃N₅": 0.25, "H₂O, on average": 0.17, "OH": -0.58}, "the_ligands'_movable_protons_are_on": {"ring N (like atom 1)": 1}, "most_positive_proton": {"on": "O", "ωB97M-V_charge_e": 0.443, "B3LYP-D4_bond_length_Å": 0.974}, "ωB97M-V_levels_eV": {"highest filled": -9.763, "lowest empty": 0.042}, "ωB97M-V_dipole_D": 9.35, "ωB97M-V_SMD_solvation_energy_kJ_per_mol": -901.5, "B3LYP-D4_zero_point_energy_kJ_per_mol": 463.8, "symmetry_number": 1, "searched": {"relaxations by the learned potential": 660, "constitutions ranked by DFT": 78, "forms that DFT began to relax": 18}, "other_forms": [{"form": "[In(CH₃N₅)(OH)(H₂O)₅]²⁺", "spin": "singlet", "shape": "pentagonal bipyramidal", "donors": {"ring N (like atom 1) of CH₃N₅": 1, "H₂O": 5, "OH": 1}, "the_ligands'_movable_protons_are_on": {"ring N (like atom 1)": 1}}], "forms_compared_with_outer_waters": {"about": "Each is from its own search, and as DFT left it. Their free energies are by ωB97M-V and the learned potential's vibrations, and are unsure by about 10 kJ/mol. ", "forms": [{"form": "[In(CH₃N₅)(OH)(H₂O)₄]²⁺", "spin": "singlet", "shape": "octahedral", "donors": {"ring N (like atom 1) of CH₃N₅": 1, "H₂O": 4, "OH": 1}, "the_ligands'_movable_protons_are_on": {"ring N (like atom 1)": 1}, "free_energy_kJ_per_mol": 0}, {"form": "[In(CH₃N₅)(OH)(H₂O)₅]²⁺", "spin": "singlet", "shape": "pentagonal bipyramidal", "donors": {"ring N (like atom 1) of CH₃N₅": 1, "H₂O": 5, "OH": 1}, "the_ligands'_movable_protons_are_on": {"ring N (like atom 1)": 1}, "free_energy_kJ_per_mol": 29}]}, "its_clusters_with_outer_waters": [{"hydrogen_bonds_given_to_the_outer_waters": 10, "hydrogen_bonds_taken_from_them": 3, "ωB97M-V_charge_on_them_e": 0.58, "B3LYP-D4_bonds_to_the_centre_Å": {"ring N (like atom 1) of CH₃N₅": [2.264], "OH": [2.106], "H₂O": [2.192, 2.221, 2.24, 2.27]}, "ωB97M-V_chemical_potential_less_that_with_no_outer_waters_kJ_per_mol": -39.3}]}, {"species": "CH₂N₅⁻", "spin": "singlet", "most_positive_proton": {"on": "N", "ωB97M-V_charge_e": 0.323, "B3LYP-D4_bond_length_Å": 1.018}, "ωB97M-V_most_negative_donor's_charge_e": -0.46, "ωB97M-V_levels_eV": {"highest filled": -8.246, "lowest empty": 1.527}, "ωB97M-V_dipole_D": 6.86, "ωB97M-V_SMD_solvation_energy_kJ_per_mol": -283.6, "B3LYP-D4_zero_point_energy_kJ_per_mol": 131.9, "symmetry_number": 1, "searched": {"relaxations by the learned potential": 176, "constitutions ranked by DFT": 1, "forms that DFT began to relax": 3}, "its_clusters_with_outer_waters": [{"hydrogen_bonds_given_to_the_outer_waters": 1, "hydrogen_bonds_taken_from_them": 5, "ωB97M-V_charge_on_them_e": -0.41, "ωB97M-V_chemical_potential_less_that_with_no_outer_waters_kJ_per_mol": 4.0}, {"hydrogen_bonds_given_to_the_outer_waters": 1, "hydrogen_bonds_taken_from_them": 6, "ωB97M-V_charge_on_them_e": -0.39, "ωB97M-V_chemical_potential_less_that_with_no_outer_waters_kJ_per_mol": 0.6}, {"hydrogen_bonds_given_to_the_outer_waters": 2, "hydrogen_bonds_taken_from_them": 6, "ωB97M-V_charge_on_them_e": -0.38, "ωB97M-V_chemical_potential_less_that_with_no_outer_waters_kJ_per_mol": 3.7}]}, {"species": "[In(CH₂N₅)(CH₃N₅)(OH)(H₂O)₃]⁺", "spin": "singlet", "coordination_number": 6, "shape": "octahedral", "opposite_each_other": ["H₂O and H₂O", "H₂O and ring N (like atom 1) of CH₃N₅", "OH and ring N (like atom 1) of CH₂N₅"], "bonds_to_the_centre": [{"donor": "ring N (like atom 1) of CH₂N₅", "B3LYP-D4_lengths_Å": [2.2], "ωB97M-V_bond_orders": [0.41]}, {"donor": "ring N (like atom 1) of CH₃N₅", "B3LYP-D4_lengths_Å": [2.25], "ωB97M-V_bond_orders": [0.36]}, {"donor": "OH", "B3LYP-D4_lengths_Å": [2.064], "ωB97M-V_bond_orders": [0.56]}, {"donor": "H₂O", "B3LYP-D4_lengths_Å": [2.273, 2.297, 2.298], "ωB97M-V_bond_orders": [0.28, 0.26, 0.26]}], "ωB97M-V_charges_e": {"In": 1.54, "CH₂N₅": -0.59, "CH₃N₅": 0.23, "H₂O, on average": 0.13, "OH": -0.58}, "the_ligands'_movable_protons_are_on": {"ring N (like atom 1)": 1}, "most_positive_proton": {"on": "O", "ωB97M-V_charge_e": 0.436, "B3LYP-D4_bond_length_Å": 0.973}, "ωB97M-V_levels_eV": {"highest filled": -9.571, "lowest empty": 0.276}, "ωB97M-V_dipole_D": 15.87, "ωB97M-V_SMD_solvation_energy_kJ_per_mol": -384.2, "B3LYP-D4_zero_point_energy_kJ_per_mol": 542.5, "symmetry_number": 1, "searched": {"relaxations by the learned potential": 924, "constitutions ranked by DFT": 96, "forms that DFT began to relax": 15}, "other_forms": [{"form": "[In(CH₃N₅)₂(OH)₂(H₂O)₂]⁺", "spin": "singlet", "shape": "octahedral", "donors": {"ring N (like atom 1) of CH₃N₅": 2, "OH": 2, "H₂O": 2}, "the_ligands'_movable_protons_are_on": {"ring N (like atom 1)": 2}}, {"form": "[In(CH₃N₅)₂(OH)₂(H₂O)]⁺", "spin": "singlet", "shape": "trigonal bipyramidal", "donors": {"ring N (like atom 1) of CH₃N₅": 2, "OH": 2, "H₂O": 1}, "the_ligands'_movable_protons_are_on": {"ring N (like atom 1)": 2}}], "B3LYP-D4_harmonic_wavenumbers_cm⁻¹": "30 38 47 59 86 92 100 115 125 128 136 150 156 165 174 189 201 211 226 277 289 305 310 314 319 349 358 417 451 460 468 506 530 579 619 642 660 691 702 714 734 754 755 766 776 855 896 1047 1051 1065 1099 1135 1140 1146 1165 1188 1190 1329 1343 1467 1476 1487 1548 1561 1569 1591 1593 1611 1701 3245 3290 3454 3578 3581 3586 3635 3732 3778 3783 3804 3807", "B3LYP-D4_atoms_Å": "In 0.000 0.000 0.000; N 1.200 0.140 3.418; C 0.032 0.842 3.152; N -0.480 0.970 1.916; N -1.610 1.694 2.050; N -1.773 1.964 3.306; N -0.762 1.449 4.033; H 1.379 0.055 4.418; H 2.009 0.566 2.952; N 2.498 0.885 -2.442; C 2.740 1.301 -1.205; N 1.965 1.089 -0.123; N 2.564 1.685 0.933; N 3.647 2.249 0.572; N 3.785 2.031 -0.757; H 1.712 0.223 -2.560; H 3.191 1.020 -3.172; O 0.895 -1.651 1.281; O 0.373 -0.828 -1.854; O -1.239 1.778 -0.764; O -1.962 -1.172 0.225; H 4.590 2.389 -1.273; H 1.724 -2.014 0.927; H 1.117 -1.275 2.175; H -0.453 -1.035 -2.317; H -1.786 2.081 -0.009; H -1.860 1.560 -1.479; H -2.730 -0.637 0.491; H -2.229 -1.616 -0.598", "forms_compared_with_outer_waters": {"about": "Each is from its own search, and as DFT left it. Their free energies are by ωB97M-V and the learned potential's vibrations, and are unsure by about 10 kJ/mol. ", "forms": [{"form": "[In(CH₂N₅)(CH₃N₅)(OH)(H₂O)₃]⁺", "spin": "singlet", "shape": "octahedral", "donors": {"ring N (like atom 1) of CH₂N₅": 1, "ring N (like atom 1) of CH₃N₅": 1, "H₂O": 3, "OH": 1}, "the_ligands'_movable_protons_are_on": {"ring N (like atom 1)": 1}, "free_energy_kJ_per_mol": 0}, {"form": "[In(CH₃N₅)₂(OH)₂(H₂O)₂]⁺", "spin": "singlet", "shape": "octahedral", "donors": {"ring N (like atom 1) of CH₃N₅": 2, "OH": 2, "H₂O": 2}, "the_ligands'_movable_protons_are_on": {"ring N (like atom 1)": 2}, "free_energy_kJ_per_mol": 8}, {"form": "[In(CH₂N₅)(CH₃N₅)(OH)(H₂O)₄]⁺", "spin": "singlet", "shape": "capped trigonal prismatic", "donors": {"ring N (like atom 1) of CH₂N₅": 1, "ring N (like atom 1) of CH₃N₅": 1, "H₂O": 4, "OH": 1}, "the_ligands'_movable_protons_are_on": {"ring N (like atom 1)": 1}, "free_energy_kJ_per_mol": 34}]}, "its_clusters_with_outer_waters": [{"hydrogen_bonds_given_to_the_outer_waters": 6, "hydrogen_bonds_taken_from_them": 4, "ωB97M-V_charge_on_them_e": 0.22, "B3LYP-D4_bonds_to_the_centre_Å": {"ring N (like atom 1) of CH₂N₅": [2.25], "ring N (like atom 1) of CH₃N₅": [2.27], "OH": [2.112], "H₂O": [2.225, 2.228, 2.229]}, "ωB97M-V_chemical_potential_less_that_with_no_outer_waters_kJ_per_mol": -29.4}], "the_first_cluster's_B3LYP-D4_atoms_Å": "In 0.000 0.000 0.000; N 2.044 -0.731 2.921; C 0.862 -0.062 3.178; N 0.062 0.425 2.208; N -0.987 0.967 2.843; N -0.835 0.798 4.118; N 0.316 0.158 4.376; H 2.503 -1.056 3.771; H 2.683 -0.166 2.351; N 1.759 1.926 -2.447; C 2.306 1.919 -1.236; N 1.979 1.089 -0.224; N 2.754 1.420 0.829; N 3.524 2.388 0.522; N 3.279 2.723 -0.762; H 1.091 1.172 -2.657; H 2.116 2.538 -3.173; O 0.928 -1.935 0.600; O 0.007 -0.319 -2.088; O -1.004 1.959 -0.351; O -2.000 -0.912 0.344; H 3.654 3.618 -1.177; H 1.500 -2.400 -0.081; H 1.471 -1.817 1.416; H -0.837 0.006 -2.440; H -0.637 2.730 0.174; H -1.976 1.897 -0.193; H -2.717 -0.245 0.219; H -2.184 -1.692 -0.257; O -3.192 1.862 5.295; H -3.751 1.137 5.612; H -2.340 1.433 5.035; O -2.319 -3.074 -1.180; H -1.544 -3.075 -1.796; H -3.102 -3.072 -1.751; O 3.784 5.196 -1.719; H 4.432 5.721 -1.223; H 2.895 5.494 -1.395; O 1.406 3.742 3.246; H 1.305 2.891 3.699; H 2.380 3.855 3.133; O -2.389 5.018 1.784; H -2.344 5.604 2.554; H -2.755 4.164 2.128; O -3.252 2.530 2.532; H -2.406 2.011 2.498; H -3.537 2.397 3.461; O 1.237 5.707 -0.906; H 0.830 5.115 -0.224; H 1.000 6.606 -0.635; O 4.126 3.997 2.803; H 4.398 4.899 2.574; H 4.114 3.509 1.951; O 0.014 4.049 0.919; H -0.812 4.486 1.247; H 0.547 3.870 1.735; O -3.616 1.289 0.149; H -4.382 1.493 -0.407; H -3.768 1.726 1.021; O -0.035 -2.850 -2.692; H -0.005 -1.849 -2.528; H -0.094 -2.968 -3.651; O 2.239 -3.255 -1.278; H 2.964 -2.755 -1.683; H 1.490 -3.200 -1.924"}], "run_times": ["a search by a learned potential (OrbMol-v2, with a cheap continuum), with single points by B3LYP-D4 in C-PCM water in PySCF, 2 runs (27 to 32 atoms): 307 to 1,231 s each on 16 vCPUs (AMD EPYC, Intel Xeon).", "relaxation of the likeliest forms by B3LYP-D4 in C-PCM water, in PySCF, 3 runs (27 atoms): 696 to 876 s each on 8 vCPUs (AMD EPYC, Intel Xeon).", "a search by a learned potential (OrbMol-v2, with a cheap continuum), with single points and forces by B3LYP-D4 in C-PCM water in PySCF, 4 runs (27 to 32 atoms): 622 to 1,598 s each on 16 vCPUs (AMD EPYC, Intel Xeon).", "a search by a learned potential (OrbMol-v2, with a cheap continuum), with single points by B3LYP-D4 in C-PCM water in PySCF, 2 runs (3 to 8 atoms): 18 to 96 s each on 8 vCPUs (AMD EPYC).", "relaxation of the likeliest forms by B3LYP-D4 in C-PCM water, in PySCF, 2 runs (3 to 8 atoms): 17 to 67 s each on 4 vCPUs (AMD EPYC).", "vibrations by B3LYP-D4 in C-PCM water, in PySCF, 2 runs (3 to 8 atoms): 5 to 66 s each on 4 vCPUs (AMD EPYC).", "def2-TZVPD single points in PySCF, in four functionals in SMD water, and in ωB97M-V also in C-PCM and a vacuum, 7 runs (3 to 24 atoms): 11 to 1,237 s each on 4 vCPUs (AMD EPYC, Intel Xeon).", "def2-TZVPD single points in PySCF, in four functionals in SMD water, and in ωB97M-V also in C-PCM and a vacuum, 14 runs (26 to 29 atoms): 592 to 1,498 s each on 8 vCPUs (AMD EPYC).", "vibrations by B3LYP-D4 in C-PCM water, in PySCF, 3 runs (24 to 27 atoms): 831 to 1,172 s each on 16 vCPUs (AMD EPYC).", "a search of outer waters by a learned potential (OrbMol-v2, with a cheap continuum), 8 runs (44 to 68 atoms): 732 to 1,937 s each on 32 vCPUs (AMD EPYC).", "relaxation with outer waters by B3LYP-D4 in C-PCM water, in PySCF, 4 runs (44 to 60 atoms): 413 to 855 s each on 16 vCPUs (AMD EPYC, Intel Xeon).", "def2-TZVPD single points in PySCF, in three functionals in SMD water, 4 runs (60 to 65 atoms): 1,041 to 1,345 s each on 32 vCPUs (AMD EPYC, Intel Xeon).", "relaxation with outer waters by B3LYP-D4 in C-PCM water, in PySCF, 4 runs (63 to 68 atoms): 1,219 to 1,914 s each on 32 vCPUs (AMD EPYC, Intel Xeon).", "vibrations with outer waters by B3LYP-D4 in C-PCM water, in PySCF, 10 runs (44 to 65 atoms): 1,327 to 3,476 s each on 32 vCPUs (AMD EPYC, Intel Xeon).", "def2-TZVPD single points in PySCF, in three functionals in SMD water, 3 runs (44 atoms): 691 to 751 s each on 16 vCPUs (Intel Xeon).", "relaxation of the likeliest forms by B3LYP-D4 in C-PCM water, in PySCF, 3 runs (26 to 32 atoms): 279 to 1,150 s each on 16 vCPUs (AMD EPYC, Intel Xeon).", "vibrations by B3LYP-D4 in C-PCM water, in PySCF, 2 runs (29 atoms): 1,011 to 1,090 s each on 32 vCPUs (Intel Xeon).", "a search for forms with more bound waters by a learned potential (OrbMol-v2, with a cheap continuum), with single points by B3LYP-D4 in C-PCM water in PySCF (32 atoms): 169 s on 8 vCPUs (AMD EPYC).", "def2-TZVPD single points in PySCF, in three functionals in SMD water (68 atoms): 1,154 s on 60 vCPUs (AMD EPYC)."]}